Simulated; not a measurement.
{"formula": "SrLaAg2", "space_group": "P4/mmm", "property": "relaxed structure and formation energy", "method": {"name": "r²SCAN", "program": "dft", "known_error": "On alloys and other crystals with few anions or none in our tests, it missed measured formation enthalpies by 0.05 eV per atom and volumes by 1.5% on average. Its competing phases and elements may have used any of our builds. Put on one zero, their energies agreed within 0.13 meV per atom in nine of ten, but about one magnetic run in fifty ended in another state."}, "notes": ["A learned potential took the relaxation's first steps, and DFT finished it. No distortion of lower symmetry was looked for, except any that an order of spins or orbitals brings, so the crystal may be unstable against one.", "The hull is built from a list of measured and predicted phases of these elements, in the same method. Most of those were relaxed by a learned potential and then loosely by DFT, which in a few left the potential's cell as it was.", "In our tests the cohesive energies of 22 transition metals missed by 0.4 eV per atom on average, and a compound carries its elements' errors in proportion.", "The states at the Fermi level are averaged over about 0.1 eV.", "The formation energy is relative to fcc Sr (ferromagnetic in r²SCAN, unlike the real metal; the moments lower that metal by about 8 meV per Sr atom), double hcp La and fcc Ag."], "caution": "Some of these results are doubtful; see the notes after them.", "values": {"formation_energy_eV_per_atom": -0.258, "energy_above_hull_meV_per_atom": 21, "cohesive_energy_eV_per_atom": 3.12, "band_gap_eV": 0.0, "states_at_fermi_level_per_eV_per_atom": 0.77, "unenhanced_sommerfeld_coefficient_mJ_per_K2_per_mol_of_atoms": 1.82, "density_g_per_cm3": 6.36, "volume_Å3_per_atom": 28.86, "magnetic_order": "none", "dimensions_of_bonding": 3, "is_polar": false, "nearest_neighbours_Å": {"La–Ag": 3.24, "Sr–Ag": 3.46}, "neighbours": {"Sr": "8 Ag at 3.46 Å, 4 Sr at 3.85 Å and 2 La at 3.89 Å", "La": "8 Ag at 3.24 Å, 4 La at 3.85 Å and 2 Sr at 3.89 Å", "Ag": "4 La at 3.24 Å, 4 Sr at 3.46 Å and 1 Ag at 3.50 Å"}, "lowest_mixture_of_other_formulas": [{"formula": "LaAg", "space_group": "Pnma", "share_of_atoms": 0.5, "formation_energy_eV_per_atom": -0.268, "structure_is_by_analogy": true}, {"formula": "SrAg", "space_group": "Pnma", "share_of_atoms": 0.5, "formation_energy_eV_per_atom": -0.29, "structure_is_from": "the Materials Project"}], "energy_above_that_mixture_meV_per_atom": 21}, "structure": {"cell": {"a": 3.852, "c": 7.781}, "sites": [["Sr", "1a", 0, 0, 0], ["La", "1b", 0, 0, 0.5], ["Ag", "2h", 0.5, 0.5, 0.2752]], "relaxed_in": "r²SCAN", "before_relaxation": {"source": "a calculated one from the Alexandria database", "space_group": "P4/mmm", "cell": {"a": 3.879, "c": 7.802}, "sites": [["Sr", "1a", 0, 0, 0], ["La", "1b", 0, 0, 0.5], ["Ag", "2h", 0.5, 0.5, 0.2745]]}}, "notes_on_the_results": {"notes": ["Learned potentials relaxed some other structures of this formula and put them higher, and DFT didn't calculate them, so one may still be lower. The nearest is in space group Fm-3m, and is estimated to lie about 10 meV per atom higher.", "The relaxed crystal is itself among the listed phases, one from Alexandria.", "No lower state came from starting with parallel or opposed spins."]}, "run_times": {"relaxation_and_ground_state": ["The learned potential PET-MAD, first guess at the structure, which DFT may not use (4 atoms): 11 s on 4 vCPUs (AMD EPYC).", "r²SCAN single point, 11 runs: from 6 s (4 atoms, 392 k-points, light settings) to 23 s (8 atoms, 196 k-points, spin-polarised, light settings) on 4 vCPUs (AMD EPYC), summing to 2.2 min.", "r²SCAN relaxation (4 atoms, 384 k-points, 4 steps): 13 s on 4 vCPUs (AMD EPYC).", "r²SCAN relaxation (4 atoms, 1,728 k-points, 6 steps): 15 s on 16 vCPUs (AMD EPYC).", "r²SCAN single point with band energies (4 atoms, 384 k-points, bands at 175 k-points): 10 s on 4 vCPUs (AMD EPYC).", "Together these used 15 vCPU-minutes."]}}